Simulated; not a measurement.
{"formula": "La5RuAg4", "space_group": "P4/mmm", "property": "magnetic ground state among collinear orders", "method": {"name": "r²SCAN", "program": "dft", "known_error": "On metals with no moment on V to Ni or in an f shell in our tests, it told rightly whether a magnet has a net moment or is an antiferromagnet in 4 of 7, gave moments to 7 of 18 that have no magnetic order, and made weak magnets' moments several times too large. Its competing phases and elements may have used any of our builds. Put on one zero, their energies agreed within 0.13 meV per atom in nine of ten, but about one magnetic run in fifty ended in another state."}, "notes": ["The moments are spins alone, and a site's is that within a sphere whose radius is about 0.4 of its atom's shortest bond.", "A label such as La1 counts that element's sites, in the structure's order."], "caution": "Some of these results are doubtful; see the notes after them.", "values": {"magnetic_order": "ferromagnetic", "kind_of_order_is_decided_in_this_method": false, "net_moment_μB_per_formula_unit": 0.38, "magnetisation_T": 0.017, "site_moments_μB": {"La1": -0.03, "La2": 0.04, "La3": -0.05, "Ru": 0.5}, "spin_polarisation_at_fermi_level_percent": -3, "list_of_orders": [{"order": "parallel spins", "energy_meV_per_magnetic_atom": 0}, {"order": "spins opposed in none of the Ru–Ru pairs at 3.69 Å and all at 19.56 Å", "energy_meV_per_magnetic_atom": 1.7}, {"order": "spins opposed in half of the Ru–Ru pairs at 3.69 Å and all at 19.56 Å (0.2 μB on Ru)", "energy_meV_per_magnetic_atom": 17.1}, {"order": "no moments", "energy_meV_per_magnetic_atom": 17.4}]}, "structure": {"cell": {"a": 3.687, "c": 19.564}, "sites": [["La", "1a", 0, 0, 0], ["La", "2g", 0, 0, 0.2046], ["La", "2g", 0, 0, 0.4141], ["Ru", "1d", 0.5, 0.5, 0.5], ["Ag", "2h", 0.5, 0.5, 0.1025], ["Ag", "2h", 0.5, 0.5, 0.3055]], "relaxed_in": "r²SCAN", "starting_structure": "a calculated one from the Alexandria database"}, "ground_state": {"method": "r²SCAN", "program": "dft", "energy_above_hull_meV_per_atom": 59}, "notes_on_the_results": {"notes": ["By their coarse meshes of k-points, the list's energies can be several meV off.", "The polarisation is averaged over about 0.1 eV, and is negative since it favours the minority spin.", "The magnetic order is undecided, since the lowest states are too close to rank with confidence. One of them has opposed spins and no net moment, and the values are for another. DFT often gives a metal weak moments that the real one lacks, so this one's may not be real.", "This is the lowest state found from eight collinear starts. The list's distances and energies, per Ru, are from rougher runs with fewer k-points, on the structure relaxed from parallel spins. With the full k-points, and relaxed only where that promised a gain, the best other state lies 1.9 meV per Ru higher. The list leaves out further states, from +18.7 up.", "The ground state leaves out spin–orbit coupling, which is strong on Ru, and can change or remove the moments, and with them the order and any gap."]}}